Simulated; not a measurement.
{"formula": "Mg3PdAg", "space_group": "Cmcm", "property": "orbital make-up of the electronic states", "method": {"name": "r²SCAN, with Löwdin's projections of the states", "program": "our DFT code", "known_error": "In our tests on 61 crystals, our DFT code and VASP agreed within 0.05 eV on a centre and 1 point on a share nine times in ten, but another choice of orbitals often changes a share by 10 to 60% of itself, and typically moves a centre by 0.1 eV, or by 0.3 for an early metal's d and 0.7 for a metal's p."}, "notes": ["Our DFT code projects the states on free atoms' orbitals, made orthogonal by Löwdin's method, and our own script averages over energy, so counts and shares are approximate.", "A shell's centre is the mean energy of the middle 80% of its filled states, over all its element's atoms, and its marks are the means around their 10% and 90% points. Its count includes its share of the bonds, so a formally empty shell has one too.", "Energies are from the Fermi level, and states are counted down to −12 eV. A shell may have gaps between its marks, so its centre is a mean and needn't be a level. Weight in a distant band can pull a mark far out, and the centre too.", "Densities of states are of both spins, and are converged to about 5%, except beside narrow peaks and in dips. Those at the Fermi level are averaged over about 0.1 eV, so beside a steep edge they take in its tail."], "caution": "Some of these results are doubtful; see the notes after them.", "values": {"filled_shells": {"Pd 4d": {"electrons_per_atom": 9.7, "centre_eV": -3.08, "lower_mark_eV": -4.1, "upper_mark_eV": -2.2}, "Ag 4d": {"electrons_per_atom": 9.9, "centre_eV": -5.54, "lower_mark_eV": -5.9, "upper_mark_eV": -4.7}}, "states_at_the_fermi_level_per_eV_per_atom": 0.31, "mean_states_per_eV_per_atom_in_ranges_from_the_fermi_level": {"−1.5 to 0 eV": 0.35, "−0.3 to 0 eV": 0.34, "0 to 0.3 eV": 0.3, "0 to 1.5 eV": 0.26}, "shares_at_the_fermi_level_percent": {"Pd 4d": 9, "Ag 4d": 2, "the rest": 89}, "states_at_the_fermi_level_per_eV_per_atom_of_its_element": {"Pd 4d": 0.14, "Ag 4d": 0.03}}, "structure": {"cell": {"a": 4.624, "b": 16.687, "c": 4.626}, "sites": [["Mg", "4c", 0, 0.0619, 0.25], ["Mg", "4c", 0, 0.2495, 0.25], ["Mg", "4c", 0, 0.4359, 0.25], ["Pd", "4c", 0, 0.8479, 0.25], ["Ag", "4c", 0, 0.6557, 0.25]], "relaxed_in": "r²SCAN", "starting_structure": "a calculated one from the Alexandria database"}, "ground_state": {"method": "r²SCAN", "program": "our DFT code", "energy_above_hull_meV_per_atom": 19, "magnetic_order": "none"}, "notes_on_the_results": {"notes": ["Within 1.5 eV of the Fermi level the density of states, per eV and atom and averaged over about 0.1 eV, is highest (0.36) at −0.90 eV. Within 1.5 eV of the Fermi level it is lowest (0.22) at +1.25 eV.", "The rest of the states lies in shells that aren't named, such as most elements' outer s, or in no orbital, as between the atoms. At the Fermi level it is so large that the named shells are a poor description. Most metals' empty p shells aren't projected on, so their neighbours' counts and shares take in part of that weight."]}, "run_times": {"this_property": ["Our DFT code, r²SCAN single point with density of states (10 atoms, 8×8×8 k-mesh, 3,150-point k-mesh for the density of states): 31 s on 16 vCPUs (AMD EPYC)."]}}